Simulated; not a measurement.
{"formula": "Ca3Ag2AuIn3", "space_group": "P-62m", "property": "optical response and colour of a metal", "method": {"name": "r²SCAN", "program": "dft", "known_error": "In our tests on 21 metals, its reflectance near 633 nm missed the measured one by 4 percentage points in the median, but by 19 to 28 in copper, TiN and AuAl₂, and in an earlier test by 38 in VN."}, "notes": ["The spectrum is that of independent particles, without local fields or spin–orbit coupling. The free electrons' damping isn't calculated, but taken as 0.1 eV. The transitions between bands are smeared by 0.1 eV, and their lifetimes, which would smooth peaks and dips, are left out.", "A reflectance is a flat surface's at normal incidence, and the colour is that of its mirror reflection in daylight. They and ε are means over polarisations. The film is free-standing and has that mean ε, and the sunlight is AM1.5G. The sphere is far smaller than the wavelength, and a value for a range is a mean over photon energy.", "r²SCAN puts the filled d bands of Ag too high, so any transitions from them begin too low, in a true metal by some tenths of an eV.", "The lowest plasmon is taken as the first energy at which ε₁ rises through zero with an ε₂ under 2, or under 5 if that zero is sharp. The strongest peak of energy loss can lie far higher. Over 8 eV ε₁ often grazes zero, so the plasmon can be many eV wide, and another zero could have counted. Its energy hasn't been tested against measurement."], "values": {"unscreened_plasma_energy_of_free_electrons_eV": 4.43, "least_unscreened_plasma_energy_over_polarisations_eV": 3.95, "polarisation_of_plasmon_and_onset": "along c", "lowest_plasmon_eV": 10.66, "interband_onset_eV": null, "reflectance_percent": {"450 nm": 56, "550 nm": 65, "633 nm": 65, "650 nm": 64}, "permittivity_at_633_nm": {"ε1": -9.6, "ε2": 18}, "interband_ε2": {"0.5 eV": 65, "0.75 eV": 61, "1 eV": 29, "1.25 eV": 25, "1.5 eV": 21, "2 eV": 17, "3 eV": 7.7, "5 eV": 3.7}, "plasmonic_quality_−ε1/ε2_at_633_nm": 0.53, "colour_CIELAB": {"L*": 84, "a*": -1, "b*": 8, "C*": 8}, "sunlight_absorbed_by_an_opaque_piece_percent": 33, "daylight_through_a_10_nm_film_percent": 31, "width_of_hyperbolic_range_eV": 0.0, "absorption_of_a_small_sphere_in_water_um2_per_um3": {"400 to 700 nm": 25, "700 to 1350 nm": 5.0}, "mean_interband_ε2_from_800_to_2500_nm": 38}, "structure": {"cell": {"a": 7.822, "c": 4.115}, "sites": [["Ca", "3f", 0.4013, 0, 0], ["Ag", "2d", "1/3", "2/3", 0.5], ["Au", "1a", 0, 0, 0], ["In", "3g", 0.7432, 0, 0.5]], "relaxed_in": "r²SCAN", "starting_structure": "a calculated one from the Open Quantum Materials Database"}, "ground_state": {"method": "r²SCAN", "program": "dft", "energy_above_hull_meV_per_atom": 27, "magnetic_order": "none"}, "notes_on_the_results": {"notes": ["The free electrons' plasma energy is 4.43 eV (4.0 across c and 5.3 along c). The plasmon is given for light polarised along c, where the crystal conducts best. With the transitions between bands, the lowest plasmon lies at 10.66 eV, where that polarisation's ε₁ rises through zero and ε₂, with the free electrons' part, is 0.53.", "For light polarised along c, the ε₂ of the transitions between bands is already over 1 at 0.3 eV, the lowest energy that is looked at, so no onset is given. A clear window, in which it stays under 1 just above the plasmon, is looked for only where the plasmon lies under 5 eV.", "At 633 nm, depending on the polarisation, it reflects 64% across c and 67% along c, a contrast of 3 points.", "Between 0.5 and 5 eV, a small sphere of it in water absorbs with its most prominent peak at 4.62 eV, where its cross-section for each volume is 125 μm² per μm³ and ε is −2.6 + 3.6i for the polarisation that absorbs most. The sphere's plasmon needs ε₁ near −3.5 and a small ε₂."]}, "run_times": {"this_property": ["r²SCAN single point with independent-particle optics (9 atoms, 396 k-points, 141 bands, k·p interpolation between the k-points): 1.7 min on 4 vCPUs (AMD EPYC)."]}}